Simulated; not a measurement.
{"formula": "Ti3GeC", "space_group": "Cmcm", "property": "surface energy and work function", "of": {"face": "(1 3 0)", "termination": "Ge, with 3 Ti at 0.29 Å beneath it as cut"}, "method": {"name": "r²SCAN on a slab", "program": "dft", "known_error": "In our r²SCAN tests, work functions were 0.2 eV too low on average and up to 0.7 (37 faces of 16 crystals), and five elements' mean surface energies within 21% of measurement; compounds' are untested."}, "notes": ["The surface stress is rough: in our test on one face of a metal, it went from 0.8 to 1.9 N/m with the mesh and the thickness.", "The cut breaks 30.7 Ti–Ti (2.80 to 3.19 Å), 13.6 Ti–Ge (2.65 to 3.14 Å) and 6.8 Ti–C (2.12 Å) bonds per nm², for the two new faces together.", "The slab is bare and stoichiometric. A learned potential (PET-OMat) chose its cut and starting positions, from which r²SCAN relaxed it. A reconstruction may have been missed, and no other thickness was tried."], "values": {"surface_energy_J_per_m2": 1.9, "work_function_eV": 4.2, "tensile_surface_stress_averaged_over_directions_N_per_m": 2.4, "outer_atoms_move_out_from_slab_middle_A": {"Ge": 0.12}}, "structure": {"cell": {"a": 3.187, "b": 10.52, "c": 8.26}, "sites": [["Ti", "4c", 0, 0.0466, 0.25], ["Ti", "8f", 0, 0.3718, 0.0457], ["Ge", "4c", 0, 0.7484, 0.25], ["C", "4a", 0, 0, 0]], "relaxed_in": "r²SCAN", "starting_structure": "a calculated one from the Alexandria database", "slab": {"atoms": 50, "thickness_A": 11.8, "surface_cell": {"a": 7.11, "b": 8.26, "gamma": 90.0}}}, "ground_state": {"method": "r²SCAN", "program": "dft", "energy_above_hull_meV_per_atom": 0, "magnetic_order": "none"}, "run_times": {"this_property": ["The learned potential PET-OMat, first guess at the structure, which DFT may not use (10 atoms): 8 s on 4 vCPUs (AMD EPYC).", "The learned potential PET-OMat, screening and relaxations of candidate slabs, 3 runs (at most 112 atoms): from 33 s (1 face) to 5.2 min (14 faces) on 16 vCPUs (AMD EPYC), summing to 6.5 min.", "r²SCAN relaxation in a fixed cell, 4 runs (cell with vacuum): from 36 s (20 atoms, 84 k-points, 6 steps) to 2.2 min (50 atoms, 30 k-points, 5 steps) on 16 vCPUs, summing to 4.3 min.", "r²SCAN single point, 8 runs: from 10 s (10 atoms, 1,547 k-points) to 2.7 min (60 atoms, 63 k-points, cell with vacuum) on 16 vCPUs, summing to 6.8 min.", "Together these used 4.7 vCPU-hours.", "These runs were for 4 cuts of its faces together."]}}